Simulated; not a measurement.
{"title": "Selective deposition: MoCl₅ [molybdenum pentachloride] on a layer of the inhibitor AcOH [acetic acid] on bare C54-TiSi₂(001)", "layer": {"each_molecule_binds_by": "AcOH → C₂H₃O₂* + H*", "molecules_in_the_full_cell": 5, "molecules_per_nm2": 3.2, "note": "The layer is taken as given here, whether or not it would form and last at a process's temperature."}, "notation": "A star marks what is bound to the surface, and an inhibitor's group is written as its formula in square brackets.", "series": [{"series": "Selective deposition: MoCl₅ [molybdenum pentachloride] on a layer of AcOH [acetic acid] on each surface", "what_changes": "the surface"}, {"series": "Selective deposition: each precursor on a layer of AcOH [acetic acid] on bare C54-TiSi₂(001)", "what_changes": "the precursor"}, {"series": "Selective deposition: MoCl₅ [molybdenum pentachloride] on a layer of each inhibitor on bare C54-TiSi₂(001)", "what_changes": "the inhibitor"}], "method": {"slab": "The slab was cut from the bulk crystal, with 4 atomic layers. The lowest 2 are held at the bulk's places. Learned potentials proposed the layer's packing. For this record DFT relaxed all but the 48 held atoms of the slab's 136 (Ti₃₂Si₆₄C₁₀H₂₀O₁₀), in a periodic cell of 12.55 by 12.62 Å at 98° (1.57 nm²) that is 25 Å high. Those atoms and that height are the full layer's.", "dft": "Plane-wave PAW DFT, with a cutoff of 540 eV (around which the plane waves fade out), a 2×2 mesh of k-points shifted from Γ by 0.5 and 0.5 of a step, Gaussian smearing of 0.2 eV and a dipole correction. Each gas is one molecule in a box, at the same cutoff. Structures were converged on r²SCAN+rVV10's own forces, to 0.05 eV/Å, or at worst 0.1, unless a doubt says otherwise, by our optimiser, in which a learned potential only chooses the next point. Each energy is then a single point with a search for lower electronic states, magnetic ones included. The values in optB88-vdW and rev-vdW-DF2 are such single points on r²SCAN+rVV10's structures, and not those methods' own minima or saddles.", "search": "The structures were proposed by the potential PET-MAD (PET-MAD-S 1.6, learned from r²SCAN without spin), with D3(BJ) added. For binding, the whole precursor was dropped on the layer from up to 32 starts, and the lowest were briefly annealed with the layer. A reaction's own start counts as bound too, unless the potential's way in to it has a hump that would hinder it. A lower start behind such a hump is noted, or listed as a reaction if it binds by over 1.8 eV. Each search's energies count from the lowest, in DFT, of a few forms of the layer alone, among them any lower one that it had itself made. These reactions were searched, unless a note says otherwise: the sort that is fastest on the clean face and up to two others, at the roomiest places that the layer leaves, and the likeliest of a few sorts of attack on the inhibitor. For each, the precursor was lowered into the layer from up to 32 starts, held with its bonds half made, and annealed. The lowest structures were climbed to saddles, or scanned along those bonds. Where the top was low, the precursor was also drawn back out by stages, to look for a higher point on its way in. DFT then converged the best path's top and its products, but didn't follow the path between them. A saddle has a negative curvature in DFT along the reacting bonds, and may have soft unstable motions besides. Where none was reached, the top is a structure that springs held, without the springs' energy, which can lie above or below the true saddle. Where the way in has a top too, the values are for the one whose free energy at 500 K is estimated to be higher, and each rate takes whichever is higher by its own method and temperature. A second learned potential also annealed some of the best structures, and its structure is used where DFT found that clearly lower. A lower pose or path, or another reaction altogether, may exist.", "warnings": "The optimiser's points go through the program's interface for dynamics, which can warn of a trajectory's energy whenever the search jumps to an unrelated structure. A real change of electronic state at a given structure shows against its single point, and is then listed as a doubt.", "states": "All of these are r²SCAN+rVV10's, unless a key names another method. An atom's number is its place in the cell, and a bonded neighbour is any atom within about 1.3 times the sum of the covalent radii, which at a saddle can be a mere contact. Energies count from the surface before the step, with any arriving gas far away. Atoms' moments are Hirshfeld's. The dipole is the whole cell's, and is positive where its positive end is on top. The room above a site is the mean distance to the inhibitors' nearest heavy atom from points 1.5, 3 and 4.5 Å above it, each counted up to 6 Å. Positions are those of the precursor and the atoms that hold it, with the vacuum along +z.", "rates": "Rates are by transition-state theory, from each named method's energies on r²SCAN+rVV10's structures, with a value for each temperature. The spread is the range of the methods' logarithms. rev-vdW-DF2 and optB88-vdW are close kin, so their agreement shows little. Gases are ideal, with their translation, rigid rotation, symmetry number and spin. Vibrations from the clean face are r²SCAN+rVV10's harmonic ones for the same sort of state without the inhibitor, so they leave out any entropy that crowding takes. Estimated vibrations come from a rule of ours, which turns a gas's rigid motions into soft vibrations and is fitted to calculated ones, so their prefactors are only typical ones. On 919 calculated states, most of them outside that fit, it misses the free energy's thermal part by 12% on average (about 13-fold in a rate at 280 °C), and by far more with bulky ligands, so it's shifted to match a like calculated state where there is one. Every site is taken to cover 0.2 nm², to match the calculated one, to ignore its neighbours and to trap each molecule that strikes it while it's empty. Desorption follows from that by detailed balance. “At once” marks a constant over kT/h, about 10¹³ s⁻¹, where this theory fails and no spread is given. A reaction's rate is how fast an unreacted site is converted for good, if that were its only reaction. A product can fall back until its by-product leaves, or until a further step uses it up, which is assumed to take a second. Only the time that a site spends unreacted is counted, so a rate can exceed that step's. A reaction with no barrier, whose product lies below the bound molecule, is taken straight from the gas, with no wait as that molecule, so its rate is an upper limit. The rate includes the wait for a molecule, so it can't exceed the collisions, and methods that all reach that limit may still differ on the barrier. Tunnelling, other conformers and a weakly bound molecule's free gliding are left out, so the spread isn't the whole error. These are single steps on an ideal face, and not rates of growth."}, "known_errors": ["This method's transition states missed our check against measurements: r²SCAN+rVV10 put 18 of 19, mostly of small molecules on silicon and metals, lower against the gas than experiments do, and was off by 0.38 eV on average (76% of their mean size, or 3.7 decades in a rate at 250 °C), and rev-vdW-DF2 by 0.30 eV (59%). A second check judged r²SCAN+rVV10's mean errors by pass marks that we fixed beforehand. Its measurements are mostly of small molecules, and its desorptions mostly of weakly bound ones, near 200 K. The 55 free-energy barriers to desorption from metals were 22% off, mostly too high, which passes, but is no better than guessing one value for all (rev-vdW-DF2 was 30% off, mostly too low, and misses). Without Au and Ag r²SCAN+rVV10's error is 32%, which would miss. The 31 on bare oxides and graphite were 18% off, which passes (rev-vdW-DF2 was 29% off, and misses). The 20 prefactors of desorption were 1.5 decades off, mostly too high, which only just passes, but is no better than guessing one value for all. The 16 free-energy barriers to a first reaction on metals were 26% off, mostly too low, which misses (rev-vdW-DF2 was 26% off, mostly too low, and misses). The 14 free-energy barriers to a layer's decomposition on metals were 51% off, mostly too high, which misses, and is no better than guessing one value for all (rev-vdW-DF2 was 50% off, and misses). The worst was four times too high, in a perfect layer that left its fragments no free site, and 3 more layers gave no value. The 10 chances that a precursor reacts at a collision were 4.2 decades off, too high in 8, which misses, and is no better than guessing one value for all (rev-vdW-DF2 was 4.0 decades off, too high in 8, and misses). About half of those references are our estimates from the dose that saturates a face, whereas the calculation is for its best site. The 12 chances that H₂ or CH₄ reacts at a collision with a metal were 1.6 decades off, too high in 12, which passes (rev-vdW-DF2 was 1.0 decades off, too high in 10, and passes). The 43 full layers' densities were 27% off, which misses. On metals the outcome was right for 42 of 43 molecules that react on heating, and 18 of 27 that leave whole, which misses. Another 5 of its slowest cases hadn't ended. No rate was checked for a precursor of Mo, Ru or Hf, on a native oxide, or for any precursor on a layer.", "The layer is one packing in a small periodic cell, on an ideal slab, and a missing molecule repeats in every cell. A real layer has a range of gaps, and boundaries and dirt, and can spread aside to make room. A co-reactant can also change it, as by hydrolysing a silane's remaining ligands. So these numbers don't say whether a real film grows. No barrier in a layer has been checked against a measurement.", "Forty cases on layers were searched again, from another seed and with twice the effort. In r²SCAN+rVV10, 76 bound states moved by 0.06 eV on average (5% of the binding), and three were lower by 0.2 to 0.9 eV. 126 reactions' tops moved by 0.15 eV (13% of their mean distance from the gas's level): 12 were lower by 0.2 to 1.3 eV, and 14 higher by 0.2 to 1.0. So the fastest rate at 250 °C moved over a hundredfold on 17 of 75 faces. Both searches share their potentials and their rules for sites, and can miss the same path.", "Outside the rates, energies are electronic ones, extrapolated to no smearing, with no zero-point, thermal or entropy terms and no spin–orbit coupling. They hold for this slab and coverage, and the slab's size wasn't varied for this case.", "These are calculated steps on ideal slabs, and no forecast of whether or where a film grows, even where the methods agree. A rule that we built on such steps called 22 of 50 published cases of selective deposition rightly (44%), where always saying “no selectivity” gets 25.", "The TiSi₂(001) slab isn't in its lowest form. The values here count from the slab as it was prepared, unless they say otherwise. We didn't test whether a state has taken a lower form."], "on_the_full_layer": {"the_layer_alone": {"room_above_the_roomiest_site_Å": 3.8, "work_function_eV": 3.73, "dipole_e_Å": 0.14}, "binding": {"value": {"quantity": "adsorption energy of the whole precursor, which is negative where it binds", "eV": {"r²SCAN+rVV10": -1.81, "optB88-vdW": -1.67, "rev-vdW-DF2": -1.58}, "agreement": "The slab's 3 methods with dispersion agree on the sign, and span 0.23 eV, or 13% of r²SCAN+rVV10's value."}, "held_by": "bonding of its Cl to the face's Ti, bonding of its Mo to an inhibitor's H and bonding of its Mo to the face's Si", "shortest_distances_Å": {"its Mo to an inhibitor's H": 1.8, "its Cl to the face's Ti": 2.4}, "height_of_its_Mo_above_the_undisturbed_layer's_highest_heavy_atom_Å": -1.7, "bader_charge_of_the_bound_molecule_e": -1.25, "changes_among_the_surface's_own_bonds": "Si82–O131 formed"}, "reactions": [{"sort": "scission of its Mo–Cl bond", "equation": "MoCl₅ → MoCl₄* + Cl*, where the product has changes beyond this equation (1 more Cl parted from the Mo)", "outcome": "DFT converged a saddle. On the way in between the inhibitors, the potential found no hump that lay above both its own top of the reaction and a level 1.1 eV under the gas.", "doubts": ["Some of these results are doubtful; see the notes after them."], "values": [{"quantity": "energy of the saddle, from the layer and the gas apart", "eV": {"r²SCAN+rVV10": -1.57, "optB88-vdW": -1.55, "rev-vdW-DF2": -1.5}, "agreement": "The slab's 3 methods with dispersion agree on the sign, and span 0.07 eV, or 4% of r²SCAN+rVV10's value."}, {"quantity": "barrier, from the bound precursor to the saddle", "eV": {"r²SCAN+rVV10": 0.24, "optB88-vdW": 0.12, "rev-vdW-DF2": 0.08}, "agreement": "The slab's 3 methods with dispersion span 0.16 eV, or 67% of r²SCAN+rVV10's value."}, {"quantity": "that top less the same reaction's on the clean face, each from its own reactants apart, in its own cell and at its own best site, which needn't be the same one", "eV": {"r²SCAN+rVV10": 5.68, "optB88-vdW": 5.25, "rev-vdW-DF2": 5.3}, "agreement": "The slab's 3 methods with dispersion agree on the sign, and span 0.43 eV, or 8% of r²SCAN+rVV10's value."}, {"quantity": "reaction energy with all the products on the surface, from the layer and the gas apart", "eV": {"r²SCAN+rVV10": -3.16, "optB88-vdW": -3.0, "rev-vdW-DF2": -3.01}, "agreement": "The slab's 3 methods with dispersion agree on the sign, and span 0.16 eV, or 5% of r²SCAN+rVV10's value."}], "states": [{"state": "the reaction's top", "energy_eV": -1.57, "lengths_Å": {"Mo137–Cl139": 2.96, "Mo137–Si89": 2.85, "Cl139–Ti77": 2.57}, "height_of_its_Mo_above_the_undisturbed_layer's_highest_heavy_atom_Å": -1.8, "other_changes_among_the_surface's_own_bonds": "Si82–O131 formed, and Si85–Si91 parted", "bonded_neighbours_Å": {"Ti77": "H128 2.02, O115 2.18, Cl139 2.57, Si81 2.61, Si61 2.61, Si85 2.62, Si94 2.62, Si70 2.65, Si91 2.86, Si87 3.05", "Si89": "H120 1.62, Si65 2.39, Si83 2.42, Si57 2.88, Si86 2.88, Ti54 2.52, Ti73 2.56, Ti75 2.61, Ti78 2.94, Mo137 2.85", "Mo137": "H104 1.75, H120 1.80, Cl138 2.34, Cl140 2.41, Cl141 2.47, Cl142 2.48, Cl139 2.96, Si85 2.81, Si89 2.85", "Cl139": "Ti77 2.57, Mo137 2.96"}, "bader_charges_e": {"Ti77": 1.46, "Si89": -0.12, "Mo137": 1.46, "Cl139": -0.61}, "moments_muB": {"cell": 0.41, "Ti77": 0.0, "Si89": 0.0, "Mo137": 0.36, "Cl139": 0.0}, "work_function_eV": 4.8, "dipole_e_Å": -0.79}, {"state": "the products on the surface", "energy_eV": -3.16, "lengths_Å": {"Mo137–Cl139": 3.6, "Mo137–Si89": 2.5, "Cl139–Ti77": 2.36}, "height_of_its_Mo_above_the_undisturbed_layer's_highest_heavy_atom_Å": -2.0, "other_changes_among_the_surface's_own_bonds": "Si82–O131 formed", "bonded_neighbours_Å": {"Ti77": "H128 2.03, O115 2.17, Cl139 2.36, Si81 2.60, Si94 2.60, Si61 2.65, Si70 2.69, Si85 2.70, Si91 2.83, Si87 3.07", "Si89": "H120 1.76, Si65 2.44, Si83 2.50, Si85 2.76, Si86 2.87, Mo137 2.50, Ti54 2.56, Ti75 2.60, Ti73 2.67, Ti78 2.74", "Mo137": "H104 1.68, H120 1.69, Cl138 2.36, Cl141 2.41, Cl142 2.52, Si85 2.49, Si89 2.50", "Cl139": "Ti77 2.36"}, "bader_charges_e": {"Ti77": 1.51, "Si89": -0.25, "Mo137": 1.12, "Cl139": -0.61}, "work_function_eV": 4.91, "dipole_e_Å": -0.87}], "positions_Å": {"the reaction's top": "Ti75 9.48 5.45 12.55; Ti77 5.02 3.90 12.56; Ti78 8.65 0.85 12.67; Si89 10.53 3.08 12.26; Mo137 9.06 3.23 14.70; Cl138 8.62 3.29 17.00; Cl139 6.11 3.45 14.85; Cl140 11.41 3.38 15.23; Cl141 9.09 5.69 14.96; Cl142 9.41 0.82 15.13"}, "notes_on_the_results": {"doubts": ["Its saddle wasn't followed down to the reactants and the products.", "Bonds that the equation doesn't show have changed in the products on the surface (Si85–H104 and Mo137–Cl140 parted), and its energy includes that."]}}, {"sort": "the reaction of a pose as DFT relaxed it", "equation": "MoCl₅ → its products* (Mo–Cl parted)", "outcome": "A pose that the learned potential had reached from the gas, with springs keeping the precursor whole, reacted as DFT relaxed it. No barrier before that pose was searched for.", "values": [{"quantity": "reaction energy with all the products on the surface, from the layer and the gas apart", "eV": {"r²SCAN+rVV10": -2.37, "optB88-vdW": -2.22, "rev-vdW-DF2": -1.99}, "agreement": "The slab's 3 methods with dispersion agree on the sign, and span 0.38 eV, or 16% of r²SCAN+rVV10's value."}], "states": [{"state": "the products on the surface", "energy_eV": -2.37, "height_of_its_Mo_above_the_undisturbed_layer's_highest_heavy_atom_Å": -0.8, "bonded_neighbours_Å": {"Mo137": "H120 1.84, O131 2.15, Cl138 2.29, Cl140 2.30, Cl141 2.32, Cl142 2.57"}, "bader_charges_e": {"Mo137": 1.86}, "moments_muB": {"cell": 1.95, "Mo137": 1.63}, "work_function_eV": 5.1, "dipole_e_Å": -1.05}], "notes_on_the_results": {"doubts": ["Bonds that the equation doesn't show have changed in the products on the surface (Si89–H120 parted), and its energy includes that."]}}], "not_searched": ["No further reaction was searched, since in the learned potential the precursor reacts freely with the face itself."], "rates": {"celsius": [250, 400, 550], "gas_pressure_Pa": 10, "log10_collisions_with_a_site_per_second": [4.1, 4.1, 4.0], "the_whole_molecule": {"vibrations": "estimated", "entropy_of_adsorption_J_per_mol_K_at_400_C_and_1_bar": -220, "desorption": {"log10_prefactor_per_second_at_400_C": 19.4, "arrhenius_activation_energy_eV_at_400_C": {"r²SCAN+rVV10": 1.68, "rev-vdW-DF2": 1.45, "optB88-vdW": 1.53}, "log10_rate_constant_per_second": {"r²SCAN+rVV10": [3.2, 6.8, 9.1], "rev-vdW-DF2": [5.4, 8.5, 10.5], "optB88-vdW": [4.6, 7.9, 10.0], "spread": [2.2, 1.7, 1.4]}}, "log10_share_of_sites_taken_if_it_did_not_react": {"r²SCAN+rVV10": [0.0, -2.7, -5.0], "rev-vdW-DF2": [-1.2, -4.4, -6.4], "optB88-vdW": [-0.6, -3.8, -5.9], "spread": [1.2, 1.7, 1.4]}}, "reactions": [{"equation": "MoCl₅ → MoCl₄* + Cl*, where the product has changes beyond this equation (1 more Cl parted from the Mo)", "vibrations": "from the clean face and estimated", "over_its_transition_state_from_the_bound_molecule": {"log10_prefactor_per_second_at_400_C": 13.2, "arrhenius_activation_energy_eV_at_400_C": {"r²SCAN+rVV10": 0.25, "rev-vdW-DF2": 0.09, "optB88-vdW": 0.13}, "log10_rate_constant_per_second": {"r²SCAN+rVV10": [10.8, 11.3, 11.7], "rev-vdW-DF2": [12.3, 12.5, 12.6], "optB88-vdW": [12.0, 12.2, 12.4], "spread": [1.5, 1.2, 0.9]}}, "log10_reverse_rate_constant_per_second": {"r²SCAN+rVV10": [-4.0, -0.6, 1.5], "rev-vdW-DF2": [-3.3, 0.0, 2.0], "optB88-vdW": [-2.7, 0.4, 2.4], "spread": [1.3, 1.0, 0.9]}, "log10_chance_that_a_colliding_molecule_reacts_before_it_leaves": {"r²SCAN+rVV10": [0.0, 0.0, 0.0], "rev-vdW-DF2": [0.0, 0.0, -0.2], "optB88-vdW": [0.0, 0.0, -0.3], "spread": [0.0, 0.0, 0.3]}, "log10_rate_per_site_per_second_if_it_were_the_only_reaction": {"r²SCAN+rVV10": [4.1, 4.1, 4.0], "rev-vdW-DF2": [4.1, 4.1, 3.8], "optB88-vdW": [4.1, 4.1, 3.8], "spread": [0.0, 0.0, 0.2]}}, {"equation": "MoCl₅ → its products* (Mo–Cl parted)", "note": "No barrier was found on the path to its product. By r²SCAN+rVV10 at 400 °C its product mostly falls back, so its rate rests on the assumed further step, and would be higher if that is quicker.", "vibrations": "estimated", "log10_rate_per_site_per_second_if_it_were_the_only_reaction": {"r²SCAN+rVV10": [4.1, 3.2, 0.2], "rev-vdW-DF2": [4.0, 0.5, -2.1], "optB88-vdW": [4.1, 2.2, -0.6], "spread": [0.1, 2.7, 2.3]}}]}}, "on_the_layer_with_one_molecule_missing": {"the_layer_alone": {"room_above_the_roomiest_site_Å": 4.6, "work_function_eV": 3.57, "dipole_e_Å": 0.27}, "binding": {"value": {"quantity": "adsorption energy of the whole precursor, which is negative where it binds", "eV": {"r²SCAN+rVV10": -4.09, "optB88-vdW": -3.85, "rev-vdW-DF2": -3.77}, "agreement": "The slab's 3 methods with dispersion agree on the sign, and span 0.32 eV, or 8% of r²SCAN+rVV10's value."}, "held_by": "bonding of its Cl to the face's Ti, bonding of its Mo to an inhibitor's H, bonding of its Mo to the face's Si and bonding of its Cl to the face's Si", "shortest_distances_Å": {"its Mo to an inhibitor's H": 1.8, "its Cl to the face's Ti": 2.42}, "height_of_its_Mo_above_the_undisturbed_layer's_highest_heavy_atom_Å": -1.7, "bader_charge_of_the_bound_molecule_e": -1.49}, "reactions": [{"sort": "scission of its Mo–Cl bond", "equation": "MoCl₅ → MoCl₄* + Cl*", "outcome": "DFT converged a saddle, which in the learned potential leads from the whole precursor to the products. On the way in between the inhibitors, the potential found no hump that lay above both its own top of the reaction and a level 1.1 eV under the gas. That top lies below the bound precursor, so no barrier from there was found.", "values": [{"quantity": "energy of the saddle, from the layer and the gas apart", "eV": {"r²SCAN+rVV10": -4.48, "optB88-vdW": -4.13, "rev-vdW-DF2": -4.05}, "agreement": "The slab's 3 methods with dispersion agree on the sign, and span 0.43 eV, or 10% of r²SCAN+rVV10's value."}, {"quantity": "that top less the same reaction's on the clean face, each from its own reactants apart, in its own cell and at its own best site, which needn't be the same one", "eV": {"r²SCAN+rVV10": 2.77, "optB88-vdW": 2.67, "rev-vdW-DF2": 2.75}, "agreement": "The slab's 3 methods with dispersion agree on the sign, and span 0.10 eV, or 4% of r²SCAN+rVV10's value."}, {"quantity": "reaction energy with all the products on the surface, from the layer and the gas apart", "eV": {"r²SCAN+rVV10": -5.01, "optB88-vdW": -4.73, "rev-vdW-DF2": -4.62}, "agreement": "The slab's 3 methods with dispersion agree on the sign, and span 0.39 eV, or 8% of r²SCAN+rVV10's value."}], "states": [{"state": "the reaction's top", "energy_eV": -4.48, "lengths_Å": {"Mo129–Cl131": 3.34, "Mo129–Si94": 2.56, "Cl131–Ti75": 2.49}, "height_of_its_Mo_above_the_undisturbed_layer's_highest_heavy_atom_Å": -1.9, "other_changes_among_the_surface's_own_bonds": "Si89–H104 formed", "bonded_neighbours_Å": {"Ti75": "H104 1.76, H112 2.09, Cl131 2.49, 8 Si at 2.58 to 2.84", "Si94": "Si70 2.46, Si81 2.50, Si85 2.60, Ti50 2.52, Ti74 2.61, Ti77 2.65, Ti78 2.83, Mo129 2.56", "Mo129": "Cl130 2.36, Cl134 2.38, Cl133 2.46, Cl132 2.46, Si85 2.55, Si94 2.56", "Cl131": "Ti75 2.49"}, "bader_charges_e": {"Ti75": 1.4, "Si94": -0.43, "Mo129": 1.21, "Cl131": -0.65}, "moments_muB": {"cell": 0.89, "Ti75": -0.01, "Si94": -0.01, "Mo129": 0.94, "Cl131": 0.0}, "work_function_eV": 4.74, "dipole_e_Å": -0.75}, {"state": "the products on the surface", "energy_eV": -5.01, "lengths_Å": {"Mo129–Cl131": 4.76, "Mo129–Si94": 2.5, "Cl131–Ti75": 2.33}, "height_of_its_Mo_above_the_undisturbed_layer's_highest_heavy_atom_Å": -2.0, "bonded_neighbours_Å": {"Ti75": "H104 1.84, Cl131 2.33, 8 Si at 2.56 to 2.87", "Si94": "Si70 2.43, Si81 2.51, Si85 2.69, Ti50 2.48, Ti74 2.60, Ti77 2.65, Ti78 2.84, Mo129 2.50", "Mo129": "Cl130 2.32, Cl134 2.40, Cl133 2.43, Cl132 2.48, Si94 2.50, Si85 2.58", "Cl131": "Ti75 2.33"}, "bader_charges_e": {"Ti75": 1.4, "Si94": -0.47, "Mo129": 1.13, "Cl131": -0.6}, "moments_muB": {"cell": 0.84, "Ti75": 0.01, "Si94": 0.0, "Mo129": 0.89, "Cl131": 0.0}, "work_function_eV": 4.49, "dipole_e_Å": -0.52}]}, {"sort": "the reaction of a pose as DFT relaxed it", "equation": "MoCl₅ → its products* (Mo–Cl parted)", "outcome": "A pose that the learned potential had reached from the gas, with springs keeping the precursor whole, reacted as DFT relaxed it. No barrier before that pose was searched for.", "values": [{"quantity": "reaction energy with all the products on the surface, from the layer and the gas apart", "eV": {"r²SCAN+rVV10": -4.7, "optB88-vdW": -4.48, "rev-vdW-DF2": -4.46}, "agreement": "The slab's 3 methods with dispersion agree on the sign, and span 0.24 eV, or 5% of r²SCAN+rVV10's value."}], "states": [{"state": "the products on the surface", "energy_eV": -4.7, "height_of_its_Mo_above_the_undisturbed_layer's_highest_heavy_atom_Å": -1.9, "bonded_neighbours_Å": {"Mo129": "H104 1.72, H120 1.73, Cl134 2.36, Cl133 2.51, Cl130 2.55, Cl131 2.55, Cl132 2.74, Si85 2.64, Si89 2.70"}, "bader_charges_e": {"Mo129": 1.42}, "work_function_eV": 4.77, "dipole_e_Å": -0.79}], "positions_Å": {"the products on the surface": "Ti73 12.91 2.38 12.48; Ti75 9.46 5.41 12.57; Ti78 8.48 0.79 12.46; Mo129 8.89 3.02 14.58; Cl130 8.19 0.58 14.82; Cl131 6.38 3.22 15.03; Cl132 11.60 2.71 14.78; Cl133 9.31 5.44 15.05; Cl134 9.05 2.83 16.92"}}], "not_searched": ["No further reaction was searched, since in the learned potential the precursor reacts freely with the face itself."], "note_on_the_rates": "The bound precursor hardly leaves at these temperatures, so its metal is taken up however slowly it then reacts.", "rates": {"celsius": [250, 400, 550], "gas_pressure_Pa": 10, "log10_collisions_with_a_site_per_second": [4.1, 4.1, 4.0], "the_whole_molecule": {"vibrations": "estimated", "entropy_of_adsorption_J_per_mol_K_at_400_C_and_1_bar": -220, "desorption": {"log10_prefactor_per_second_at_400_C": 19.4, "arrhenius_activation_energy_eV_at_400_C": {"r²SCAN+rVV10": 3.92, "rev-vdW-DF2": 3.6, "optB88-vdW": 3.68}, "log10_rate_constant_per_second": {"r²SCAN+rVV10": [-18.4, -10.0, -4.6], "rev-vdW-DF2": [-15.3, -7.6, -2.7], "optB88-vdW": [-16.1, -8.2, -3.2], "spread": [3.1, 2.4, 1.9]}}, "log10_share_of_sites_taken_if_it_did_not_react": {"r²SCAN+rVV10": [0.0, 0.0, 0.0], "rev-vdW-DF2": [0.0, 0.0, 0.0], "optB88-vdW": [0.0, 0.0, 0.0], "spread": [0.0, 0.0, 0.0]}}, "reactions": [{"equation": "MoCl₅ → MoCl₄* + Cl*", "vibrations": "from the clean face and estimated", "over_its_transition_state_from_the_bound_molecule": {"log10_rate_constant_per_second": {"r²SCAN+rVV10": ["at once", "at once", "at once"], "rev-vdW-DF2": ["at once", "at once", "at once"], "optB88-vdW": ["at once", "at once", "at once"]}}, "log10_rate_per_site_per_second_if_it_were_the_only_reaction": {"r²SCAN+rVV10": [4.1, 4.1, 4.0], "rev-vdW-DF2": [4.1, 4.1, 4.0], "optB88-vdW": [4.1, 4.1, 4.0], "spread": [0.0, 0.0, 0.0]}}, {"equation": "MoCl₅ → its products* (Mo–Cl parted)", "note": "No barrier was found on the path to its product, so its rate is an upper limit.", "vibrations": "estimated", "log10_chance_that_a_colliding_molecule_reacts_before_it_leaves": {"r²SCAN+rVV10": [0.0, 0.0, 0.0], "rev-vdW-DF2": [0.0, 0.0, 0.0], "optB88-vdW": [0.0, 0.0, 0.0], "spread": [0.0, 0.0, 0.0]}, "log10_rate_per_site_per_second_if_it_were_the_only_reaction": {"r²SCAN+rVV10": [4.1, 4.1, 4.0], "rev-vdW-DF2": [4.1, 4.1, 4.0], "optB88-vdW": [4.1, 4.1, 4.0], "spread": [0.0, 0.0, 0.0]}}]}}, "notes_on_the_results": {"doubts": ["This four-layer slab takes a slight (2×1) distortion, which is calculated and not a measured one."]}, "run_times": ["annealing of the layer with the learned potential PET-MAD and D3(BJ), 2 runs (128 to 136 atoms): 236 to 418 s each on 16 vCPUs (AMD EPYC, Intel Xeon).", "search for the precursor's poses on the layer with the learned potential PET-MAD and D3(BJ), 2 runs (134 to 142 atoms): 732 to 755 s each on 16 vCPUs (AMD EPYC).", "search for the precursor's reaction in the layer with the learned potential PET-MAD and D3(BJ), 2 runs (134 to 142 atoms): 1,584 to 1,924 s each on 16 vCPUs (Intel Xeon).", "r²SCAN+rVV10 relaxation of a molecule in the DFT code, with the learned potential PET-MAD choosing the steps (6 atoms): 104 s on 8 vCPUs (AMD EPYC).", "r²SCAN+rVV10 single point of a molecule in the DFT code, with a search for lower electronic states (6 atoms): 59 s on 8 vCPUs (AMD EPYC).", "r²SCAN+rVV10 relaxation, with the learned potential PET-MAD choosing the steps, 11 runs (128 to 142 atoms): 42 to 1,312 s each on 16 vCPUs (AMD EPYC, Intel Xeon).", "anneals by molecular dynamics, and relaxations with a learned potential, and not DFT, 4 runs (134 to 142 atoms): 150 to 224 s each on one shared H100.", "r²SCAN+rVV10 single point, with a search for lower electronic states, 10 runs (128 to 142 atoms): 436 to 1,265 s each on 16 vCPUs (AMD EPYC, Intel Xeon).", "r²SCAN+rVV10 search for a saddle in the DFT code, with the learned potential PET-MAD choosing the steps, 2 runs (134 to 142 atoms): 1,641 to 2,131 s each on 16 vCPUs (AMD EPYC, Intel Xeon).", "rev-vdW-DF2 single point, with a search for lower electronic states, 10 runs (128 to 142 atoms): 204 to 727 s each on 16 vCPUs (AMD EPYC, Intel Xeon).", "optB88-vdW single point, with a search for lower electronic states, 10 runs (128 to 142 atoms): 194 to 997 s each on 16 vCPUs (AMD EPYC, Intel Xeon).", "rev-vdW-DF2 single point of a molecule in the DFT code, with a search for lower electronic states (6 atoms): 35 s on 8 vCPUs (AMD EPYC).", "optB88-vdW single point of a molecule in the DFT code, with a search for lower electronic states (6 atoms): 36 s on 8 vCPUs (AMD EPYC)."]}